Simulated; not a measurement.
{"formula": "Tl3CuBr9", "space_group": "Cc", "property": "Bader charges", "method": {"name": "r²SCAN+U+rVV10 (U = 3 eV on Cu), with Bader's analysis of the density", "program": "our DFT code", "known_error": "In our tests on over 100 crystals, our DFT code's and VASP's mean charges of an element differed by 0.01 e in the median, and by about 0.3 e at most, in perchlorates, where our DFT code's match a calculation with all the electrons."}, "notes": ["Sites are numbered by element in the order of the structure's list, and are given only where an element's atoms differ by 0.05 e or more.", "A Bader charge is not an oxidation state: in a salt it's usually smaller, and in an alloy it also counts how the atoms share the space.", "Our own script averages the atoms' charges, and gives any maximum of the density on a bond between two like atoms of a non-metal or metalloid to those atoms.", "The values leave out spin–orbit coupling.", "The remaining notes are on the crystal's structure and ground state.", "In our tests on five chlorides and bromides, the gap in r²SCAN with a U was up to 1.5 eV too narrow.", "r²SCAN+U+rVV10 can choose the wrong magnetic order, or give one to a crystal that really has none.", "Where Cu is beyond divalent, the gap and the moments can be false: r²SCAN with a U gave both to LaCuO₃, whose films are paramagnetic metals (Wang et al., arXiv:2504.07369, 2025)."], "caution": "The crystal's structure or ground state is in some doubt; see the notes after the results.", "values": {"mean_charges_e": {"Tl": 0.96, "Cu": 0.81, "Br": -0.41}, "charges_of_unlike_sites_e": {"Tl1": 1.07, "Tl2": 0.71, "Tl3": 1.11, "Br1": -0.38, "Br2": -0.43, "Br3": -0.48, "Br4": -0.43, "Br5": -0.41, "Br6": -0.39, "Br7": -0.39, "Br8": -0.39, "Br9": -0.4}, "mean_basin_volumes_Å3": {"Tl": 25.9, "Cu": 13.4, "Br": 36.8}}, "structure": {"cell": {"a": 18.704, "b": 7.633, "c": 12.729, "beta": 110.89}, "sites": [["Tl", "4a", 0, -0.0365, 0], ["Tl", "4a", 0.1289, 0.4032, 0.0878], ["Tl", "4a", 0.3306, 0.183, 0.5439], ["Cu", "4a", 0.2227, 0.1552, 0.8252], ["Br", "4a", 0.0242, 0.3122, 0.4071], ["Br", "4a", 0.0903, 0.0284, 0.2045], ["Br", "4a", 0.1603, 0.4248, 0.8348], ["Br", "4a", 0.2126, 0.0601, 0.0035], ["Br", "4a", 0.2822, 0.3189, 0.7066], ["Br", "4a", 0.2932, 0.1129, 0.3195], ["Br", "4a", 0.3631, 0.5383, 0.5289], ["Br", "4a", 0.4554, 0.0085, 0.6304], ["Br", "4a", 0.4845, 0.2736, 0.37]], "relaxed_in": "r²SCAN+U+rVV10 (U = 3 eV on Cu)", "starting_structure": "a calculated one from the Alexandria database"}, "ground_state": {"method": "r²SCAN+U+rVV10", "program": "our DFT code", "energy_above_hull_meV_per_atom": 58, "magnetic_order": "ferromagnetic", "kind_of_order_is_decided_in_this_method": false}, "notes_on_the_results": {"notes": ["The remaining notes are on the crystal's structure and ground state.", "The crystal's relaxation moved far from the starting structure.", "The magnetic order is undecided, since the lowest states are too close to rank with confidence."]}, "run_times": {"this_property": ["Our DFT code, r²SCAN+U+rVV10 single point with Bader charges (26 atoms, 60 k-points, spin-polarised): 3.3 min on 16 vCPUs (Intel Xeon)."]}}